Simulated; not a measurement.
{"film": "amorphous In₂O₃", "defect": "one added H", "method": "Plane-wave PAW DFT in VASP 6.6.1, with the potentials In_d, Ga_d_GW, Zn, O and H, at 450 eV, in a periodic amorphous cell of about 72 metal atoms, made self-consistent at the one k-point (¼, ¼, ¼). Each run begins with a rough one in PBEsol, which in a charged cell gives a BRMIX warning, as it starts from neutral atoms. Every run is a single point at a structure that r²SCAN relaxed in our DFT code, in a cell that a learned potential had quenched. A defect's structure is a minimum from a search about one site. It needn't be the lowest there, nor its charge the stable one. The cell has one defect for about 100 O, and a uniform background cancels any charge. Its O are matched to the perfect film's by the least movement, which also names any vacant site, and a distance from the defect is from the nearest of that site and its H. r²SCAN and LAK are meta-GGAs, and HSE06 is a screened hybrid. A quadrupole coupling, as NMR sees it, is C_Q = eQV_zz/h, where V_zz is the largest principal value in size of the electric field gradient at the nucleus, with the atoms at rest and no spin. η is that tensor's asymmetry, from 0 to 1, and near 1 the sign of C_Q means little. Q is 2.85783 for ²H, −25.58 for ¹⁷O, 772 for ¹¹⁵In, 107 for ⁷¹Ga and 122 for ⁶⁷Zn, in mb (Pyykkö, Mol. Phys. 116, 1328, 2018), the last good to 8%. The cores are frozen, so their polarisation is left out. The atoms described are any H, any hydroxyl's O, the nearest metal to any H on metal and, where electrons are trapped, the nearby metal or pair of metals whose spheres gain most s electrons in r²SCAN. Beside an H, those must also match the metals that hold the electrons in our DFT code. If that leaves no O or no metal, the most changed one is added, which is that within 4 Å whose 1s level the defect moves most, up or down. In, Ga and Zn count as bonded to O within 2.65, 2.35 and 2.5 Å, and to H within 2.45, 2.2 and 2.25, and H to O within 1.3.", "film's_making": "The film is modelled by 7 cubic, periodic and stoichiometric cells of 180 atoms, with no surface and no hydrogen of their own. A learned potential cooled each from a melt, at 30 K/ps from 1,900 to 700 K, at no pressure. Most compositions were cooled more slowly, but those like this one then tend to crystallise. 5 more of this film's cells were dropped for beginning to crystallise. r²SCAN relaxed the cells to zero pressure, though a cube keeps a shear stress of about 1 GPa, and aged them: it put a vacancy (neutral, and +2) or a proton at each O, or a hydride beside each metal atom, relaxed, undid that and relaxed again, and kept any form that was over 0.04 eV lower with no O–O or metal–metal bond. A wider search can still find lower ones. A sputtered or ALD film isn't made so, and its structure may differ.", "known_errors": "Against PySCF's r²SCAN with all electrons in 11 small molecules, the gradients at In, Ga and Zn were on average 10 to 12% too small with the usual potentials, and 2 to 4% with semicore ones, which free the next s and p shells. With either they were about 4% too small at O, and 3% too large at H. In four cells of amorphous InGaZnO₄, semicore potentials raised In's by 10%, Ga's by 9% and Zn's by 4%. No value here is corrected for that. In five defects' cells with the usual potentials, a cutoff of 600 eV or four k-points moved an element's in r²SCAN by under 1% on average. No larger cell was tried, and no second code has repeated a film.", "lab_check": "Against seven measured couplings of Zn, Ga and O in crystalline oxides and hydroxides, r²SCAN's median miss was 20%, which misses our bar of 15%, LAK's 20% and HSE06's 18%. r²SCAN's were 20 to 26% too small at three Ga, 43% at the one Zn, and up to 17% too large at three O. With semicore potentials, which we tried afterwards, its median miss was 18%. We found none at In or H, or in a film.", "series": "Quadrupole couplings: added H atoms in amorphous In₂O₃", "cell": {"name": "cell 2, site 78, from a later search", "atoms_with_no_defect": "In72 O108", "side_Å": 13.55, "film's_density_g/cm³": 6.77}, "charge": "−1", "hydrogen_is": "H on metal", "atoms_within_4_Å_of_the_defect_or_described_below,_by_their_numbers_in_this_cell,_xyz_in_Å": "H 180: 0.00 0.00 0.00; In 69: 1.36 -0.94 -0.83; In 11: -1.84 0.53 0.59; O 126: -0.66 0.40 2.38; O 125: -2.00 0.17 -1.50; O 117: 1.22 0.67 -2.36; O 103: 0.55 -2.69 0.06; O 171: 1.17 2.59 0.11; O 78: 2.85 0.20 0.17; O 72: -2.20 -1.86 0.50; In 37: 1.08 2.00 2.10; In 24: -1.24 -2.69 -1.20; In 61: -0.70 1.18 -2.89; In 38: 0.63 -1.25 2.96; O 158: -1.86 2.68 0.75; In 28: 2.66 1.90 -1.18; O 75: 2.10 0.31 2.96; O 118: 0.10 -2.42 -2.77; In 30: -0.49 3.71 -0.40; O 148: 2.74 -2.09 -1.90; O 83: -3.70 0.10 1.51", "about_this_form": ["The perfect film here is a lower form of the cell, to which the search for this defect led.", "This form came from a search for H on metal, which usually isn't the lowest at this charge: in r²SCAN a hydroxyl beside a metal–metal bond is often lower."], "nuclei": [{"nucleus": "²H of atom 180", "is": "an H on metal", "neighbours_(and_how_many_O_each_metal_has)": "In at 1.84 Å (4 O), In at 2.00 Å (5 O); nearest O at 2.50 and 2.50 Å", "C_Q_MHz": {"r²SCAN": 0.066, "LAK": 0.069, "HSE06": 0.069}, "η": {"r²SCAN": 0.04, "LAK": 0.04, "HSE06": 0.04}}, {"nucleus": "¹⁷O of atom 103", "is": "the most changed O within 4 Å", "neighbours_(and_how_many_O_each_metal_has)": "In at 2.13 Å (4 O), In at 2.16 Å (6 O), In at 2.19 Å (5 O)", "from_the_defect_Å": 2.75, "in_the_perfect_film": "In at 2.06 Å (5 O), In at 2.28 Å (5 O), In at 2.35 Å (6 O)", "moved_from_there_Å": 0.49, "in_the_perfect_film_in_r²SCAN": {"C_Q_MHz": -3.71, "η": 0.65}, "C_Q_MHz": {"r²SCAN": 4.28, "LAK": 3.93, "HSE06": 4.58}, "η": {"r²SCAN": 0.55, "LAK": 0.54, "HSE06": 0.57}}, {"nucleus": "¹¹⁵In of atom 69", "is": "the nearest metal to an H on metal", "neighbours": "O at 2.10, 2.12, 2.13 and 2.23 Å; H at 1.84 Å; nearest metal In at 3.14 Å", "from_the_defect_Å": 1.84, "in_the_perfect_film": "O at 2.06, 2.06, 2.10, 2.11 and 2.53 Å; nearest metal In at 3.11 Å", "moved_from_there_Å": 0.18, "in_the_perfect_film_in_r²SCAN": {"C_Q_MHz": -181, "η": 0.85}, "C_Q_MHz": {"r²SCAN": 268, "LAK": 267, "HSE06": 279}, "η": {"r²SCAN": 0.5, "LAK": 0.53, "HSE06": 0.46}}], "other_atoms_within_4_Å": {"columns": "the atom (and its neighbours), its distance from the defect in Å, C_Q in MHz in the perfect film in r²SCAN, the same here in r²SCAN, LAK and HSE06, and η here in r²SCAN", "rows": ["In 11 (5 O and 1 H, was 5 O) 2.00 114 -120 -119 -126 0.97", "O 126 (In4) 2.50 1.81 1.91 -1.78 2.02 0.89", "O 125 (In3) 2.50 2.58 3.97 3.62 4.25 0.24", "O 117 (In4) 2.74 3.25 2.83 2.59 3.03 0.74", "O 171 (In3) 2.84 5.05 5.64 5.23 5.92 0.50", "O 78 (In3) 2.86 5.09 5.55 5.18 5.84 0.22", "O 72 (In4) 2.92 1.85 1.83 1.67 1.96 0.46", "In 37 (5 O) 3.09 -185 -204 -203 -218 0.40", "In 24 (5 O) 3.20 -228 -231 -229 -244 0.92", "In 61 (5 O) 3.20 -120 121 119 127 0.73", "In 38 (5 O) 3.28 -148 180 176 189 0.78", "O 158 (In3) 3.35 5.76 5.73 5.35 6.05 0.74", "In 28 (6 O) 3.48 159 167 165 172 0.40", "O 75 (In4) 3.65 2.60 2.49 2.35 2.62 0.36", "O 118 (In3, was In4) 3.68 3.15 3.40 3.12 3.63 0.23", "In 30 (5 O) 3.76 -252 268 266 -281 0.98", "O 148 (In4) 3.93 -1.75 -1.86 -1.84 -1.90 0.65", "O 83 (In4) 4.00 3.27 3.09 2.79 3.34 0.64"]}, "run_times": ["r²SCAN ground state, with core levels and field gradients, in VASP, 2 runs (180 to 181 atoms): 481 to 531 s each on 16 vCPUs (Intel Xeon).", "LAK ground state, with core levels and field gradients, in VASP (181 atoms): 683 s on 16 vCPUs (Intel Xeon).", "HSE06 ground state, with core levels and field gradients, in VASP (181 atoms): 1,963 s on 16 vCPUs (Intel Xeon)."]}